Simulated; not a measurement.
{"formula": "Li7P3S11", "space_group": "P-1", "property": "band gap", "method": {"name": "HSE06, without phonons or spin–orbit coupling, but for the values that name the coupling", "program": "dft", "known_error": "In our tests on 150 semiconductors to which it gave 1 to 4 eV, HSE06 missed the measured gap by 0.3 eV on average, and was up to about 1 eV too narrow in ionic ones."}, "notes": ["HSE06's band edges were sought on its k-mesh, at points where the ground state's bands lie at or near their edges, and where its own levels pointed to a narrower gap. So a place that symmetry doesn't fix is usually taken from those bands, and is only rough.", "Coordinates of k are in the reciprocal axes of the conventional cell."], "caution": "The crystal's structure or ground state is in some doubt; see the notes after the results.", "values": {"band_gap_eV": 3.71, "gap_type": "indirect, but nearly direct", "valence_top_at": "zone-boundary point k = (0, 0.5, −0.5)", "conduction_bottom_at": "zone-boundary point k = (0.5, 0, 0)", "least_direct_gap_eV": 3.74, "least_direct_gap_at": "near k = (0.49, −0.13, 0.03)", "band_gap_with_spin_orbit_eV": 3.7}, "structure": {"cell": {"a": 6.293, "b": 12.198, "c": 12.516, "alpha": 107.63, "beta": 102.67, "gamma": 102.26}, "sites": [["Li", "2i", 0.0892, 0.2944, 0.2966], ["Li", "2i", 0.1497, 0.6068, 0.8834], ["Li", "2i", 0.2004, 0.0328, 0.7497], ["Li", "2i", 0.2586, 0.3318, 0.9048], ["Li", "2i", 0.3063, 0.8168, 0.2961], ["Li", "2i", 0.3067, 0.6767, 0.504], ["Li", "2i", 0.4067, 0.1344, 0.1171], ["P", "2i", 0.1443, 0.8331, 0.0578], ["P", "2i", 0.1775, 0.2222, 0.5489], ["P", "2i", 0.5262, 0.5277, 0.7259], ["S", "2i", 0.0843, 0.1895, 0.6827], ["S", "2i", 0.0919, 0.8228, 0.598], ["S", "2i", 0.1457, 0.6758, 0.0856], ["S", "2i", 0.2022, 0.8201, 0.9003], ["S", "2i", 0.1852, 0.5119, 0.2976], ["S", "2i", 0.1672, 0.1403, 0.9442], ["S", "2i", 0.2465, 0.4115, 0.5755], ["S", "2i", 0.3872, 0.9709, 0.1985], ["S", "2i", 0.5181, 0.6857, 0.703], ["S", "2i", 0.4661, 0.5216, 0.8759], ["S", "2i", 0.4321, 0.1574, 0.5164]], "relaxed_in": "r²SCAN", "starting_structure": "a calculated one from the Materials Project"}, "ground_state": {"method": "r²SCAN", "program": "dft", "energy_above_hull_meV_per_atom": 26, "band_gap_eV": 2.99, "magnetic_order": "none"}, "notes_on_the_results": {"notes": ["The gap with spin–orbit coupling is HSE06's, less the 0.01 eV that the coupling takes from the gap in r²SCAN on this structure.", "The remaining notes are on the crystal's structure and ground state.", "The crystal's relaxation moved far from the starting structure."]}, "run_times": {"this_property": ["HSE06 single point with band energies (42 atoms, 8 k-points, bands at 5 k-points): 38 s on 32 vCPUs (AMD EPYC).", "r²SCAN+SOC single point with band energies (42 atoms, 12 k-points, with a search for the band edges over many further k-points): 50 s on 16 vCPUs (AMD EPYC).", "Together these used 34 vCPU-minutes.", "Of these, the runs added for a study of the band edges with spin–orbit coupling (methods run: r²SCAN+SOC) used 13 vCPU-minutes.", "A calculation may also rest on runs that weren't added for it."]}}